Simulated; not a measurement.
{"formula": "ErMnO3", "space_group": "P6_3cm", "property": "orbital make-up of the electronic states", "method": {"name": "r²SCAN+U (U = 1.7 eV on Mn), with Löwdin's projections of the states", "program": "our DFT code", "known_error": "In our tests on eleven compounds of Cr to Ni, VASP's U, which acts on other orbitals than our DFT code's, gave the d states 1 to 9 points more of the valence edge, in one made the lowest empty state another band's, and moved the d states' centre up by up to 0.4 eV and the anion's p down by up to 0.6 in the five where those were compared, while another choice of orbitals often changes a share by 10 to 60% of itself."}, "notes": ["Our DFT code projects the states on free atoms' orbitals, made orthogonal by Löwdin's method, and our own script averages over energy, so counts and shares are approximate.", "A shell's centre is the mean energy of the middle 80% of its filled states, over all its element's atoms, and its marks are the means around their 10% and 90% points. Its count includes its share of the bonds, so a formally empty shell has one too.", "What a shell has below the lowest energy that is counted, as in the 2s bands of N, O and F, is left out, so its count can be short.", "Energies are from the valence-band top, and states are counted down to −12 eV. A shell may have gaps between its marks, so its centre is a mean and needn't be a level. Weight in a distant band can pull a mark far out, and the centre too.", "The U lowers the filled states of the shell that it acts on and raises the empty ones, so these figures depend on its size.", "The shares of the highest filled and the lowest empty state are means over any states that are degenerate with them. Those within 0.3 eV can differ, since a flatter band nearby can outweigh that state.", "The rest of the states lies in shells that aren't named, such as most elements' outer s, or in no orbital, as between the atoms. Most metals' empty p shells aren't projected on, so their neighbours' counts and shares take in part of that weight.", "The d shell of Er is wide enough to take in part of the neighbours' states, so its weight in the filled states can be too high.", "The remaining notes are on the crystal's structure and ground state.", "Er is calculated as trivalent, with its 4f electrons held in the core, so their moment and levels are left out. Its PAW file is pslibrary's, regenerated with an added f projector that was set by agreement with VASP.", "In our tests on oxides, the gap in r²SCAN with a U missed measured ones by 0.5 eV on average, and was about as often too wide as too narrow.", "r²SCAN+U can choose the wrong magnetic order, or give one to a crystal that really has none."], "caution": "The crystal's structure or ground state is in some doubt; see the notes after the results.", "values": {"filled_shells": {"Er 5d": {"electrons_per_atom": 1.2, "centre_eV": -3.36, "lower_mark_eV": -5.0, "upper_mark_eV": -1.4}, "Mn 3d": {"electrons_per_atom": 4.9, "centre_eV": -3.17, "lower_mark_eV": -5.0, "upper_mark_eV": -0.7}, "O 2p": {"electrons_per_atom": 5.0, "centre_eV": -2.77, "lower_mark_eV": -4.8, "upper_mark_eV": -0.9}}, "shares_within_0.3_eV_of_the_valence_band_top_percent": {"O 2p": 54, "Mn 3d": 42, "Er 5d": 1, "the rest": 3}, "shares_within_0.3_eV_of_the_conduction_band_bottom_percent": {"Mn 3d": 54, "O 2p": 23, "Er 5d": 3, "the rest": 20}, "shares_of_the_highest_filled_state_percent": {"O 2p": 48, "Mn 3d": 48, "Er 5d": 1, "the rest": 3}, "shares_of_the_lowest_empty_state_percent": {"Mn 3d": 57, "O 2p": 18, "Er 5d": 5, "the rest": 20}, "other_spins_edge_below_the_valence_band_top_eV": 0.48, "other_spins_edge_above_the_conduction_band_bottom_eV": 0.61, "top_and_bottom_have_opposite_spins": false}, "structure": {"cell": {"a": 6.076, "c": 11.388}, "sites": [["Er", "2a", 0, 0, 0], ["Er", "4b", "1/3", "2/3", 0.0454], ["Mn", "6c", 0.3336, 0, 0.2758], ["O", "2a", 0, 0, 0.3007], ["O", "4b", "1/3", "2/3", 0.2547], ["O", "6c", 0.3051, 0, 0.1117], ["O", "6c", 0.361, 0, 0.4397]], "relaxed_in": "r²SCAN+U (U = 1.7 eV on Mn)", "starting_structure": "a measured one from the Crystallography Open Database"}, "ground_state": {"method": "r²SCAN+U", "program": "our DFT code", "energy_above_hull_meV_per_atom": 0, "magnetic_order_without_4f_moments": "ferrimagnetic", "kind_of_order_is_decided_in_this_method": false}, "notes_on_the_results": {"notes": ["The remaining notes are on the crystal's structure and ground state.", "The magnetic order is undecided, since the lowest states are too close to rank with confidence.", "The gap depends on the order: in r²SCAN+U and on the same k-points, another state, with opposed spins and no net moment, has a gap that is 0.06 eV wider.", "The electrons with a U may settle in several states, and this is the lowest that a search found in this cell."]}, "run_times": {"this_property": ["Our DFT code, r²SCAN+U single point with density of states (30 atoms, 75 k-points, 605-point k-mesh for the density of states, spin-polarised): 4.0 min on 16 vCPUs (AMD EPYC)."]}}